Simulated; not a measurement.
{"series": "Guests put into the same voids of amorphous ZrB₂, in which only the guest changes", "guest": "Mg", "host": "amorphous ZrB₂", "what": "One extra Mg atom, put in turn into each cell's roomiest void and the roomiest that lies 4.5 Å or more from that, and the lowest way that was found out of the place in which it comes to rest. That can be the site of a host atom, which it has pushed away. These are single hops, often uphill or with neighbours moving too, and not a path across the film.", "method": "Plane-wave PAW DFT in our DFT code, in neutral cells at the host's own lattice, with a Gaussian smearing of 0.1 eV and no vibrational terms. r²SCAN relaxed the atoms to about 0.025 eV/Å, and ran climbing-image elastic bands to 0.06, at the one k-point (¼, ¼, ¼) and without the program's default test that a top has only one unstable direction. Its energies are single points with a search for lower electronic states, on a shifted 2×2×2 mesh, with a smooth cutoff centred on 510 eV, and are extrapolated to no smearing. PBEsol and RPBE have the same structures, scaled to the host's volume in that functional, with no relaxation or search of their own, so a very low barrier can come out negative. They start from r²SCAN's state, or for a foreign guest from V to Ni afresh, with a moment on it.", "search": "The learned potential PET-MAD-S 1.6 let the guest fall, up to six times, to any lower state that it found within 2 Å or behind a barrier under 0.3 eV. It then pulled it in up to 16 directions until it rested in a well 2 Å or more away, and relaxed up to six of those paths. r²SCAN ran up to four of the lowest. From r²SCAN's start, another learned potential then made bands to up to 32 points around the guest, and r²SCAN ran up to three of the lowest. Where r²SCAN met a lower start, both searches proposed again from there, for up to six rounds in all. r²SCAN's lowest band from the last start that moves the guest 1.8 Å or more is given, with any that ends in a well preferred. In 1 of the voids a like guest's result pointed to a much lower path or site, so its path, or its whole structure with this guest in its place, was tried too, with more rounds from any lower start. ", "definitions": "The solution energy is the cell's with the guest, less the host's and that of an atom of the guest's element. Where the host relaxed to a lower state once the guest was taken out, that state is the reference (host_settled_by_eV). The barrier is the path's top over its start, and the top over the element is the sum of those two. Any settling of the glass along the path counts in its top and end. An element's reference is its crystal, relaxed in each functional: hexagonal close-packed Mg. A rate is (kT/h) exp(−barrier/kT), with that prefactor assumed, for a guest that is already at the start. It ignores the hop back, and so is no rate of diffusion. Neighbours lie within 0.45 Å of the sum of the two covalent radii. Charges and volumes are Bader's, and are null where the program warned of unstable basins at or beside the guest, and for Be, whose charges proved erratic. Moments are Hirshfeld's, and in a host that is otherwise no magnet a small one on the cell alone may be an artefact. atoms_near lists those within 3.6 Å of the guest, by their x, y and z from it in Å. band is at the one k-point, and gives each image's distance of the guest from its start in Å, and its energy in eV. Of the other bands, an unfinished one was usually stopped as too high, so its top is no saddle, and one to no well ends under 0.05 eV below its top. band's_warnings are the program's own codes. estimated_change_at_a_relaxed_volume_eV comes from the pressures and the bulk modulus, and isn't included in any value.", "lab_check": "This missed its check. It rests on three loose measurements of Cu's activation energy, with a mark of 25% on average. The last probably includes the energy of solution, and our mean top over the element is 58% under it. We found no value that we could use for amorphous Ta–N, Ta–Si–N, Ti–Si–N, W–N or a carbide. In 32 scored cases in metallic glasses the same barrier was on average 53% off, and too low in all. So these single hops' barriers and rates shouldn't be taken for those of long-range diffusion. No solution energy was checked.", "known_errors": "Sites differ, so in nitrides and carbides a case's mean solution energy has a standard error of about 0.24 eV (34% of its typical size), and its mean barrier one of 0.23 eV (18%). In other hosts those are 0.16 eV (26%) and 0.18 eV (16%). A missed path leaves a barrier too high, and a missed site leaves a solution energy too high and usually its barrier too low. A settling of the glass that no run exposed counts as binding, and leaves a solution energy too low. The later rounds of the search lowered the first round's top by over 0.1 eV in 161 of 791 voids. In 5% of hops the motion across the top is chiefly the host's, so the barrier of the guest's own step may differ. In 15 cases, a search twice as hard from another seed moved 90 solution energies by a mean of 0.24 eV (31% of their mean size): 22 down and 14 up by over 0.1 eV, and at worst by 2.0. It moved 88 barriers by a mean of 0.29 eV (22% of their mean size): 22 down and 24 up by over 0.1 eV, and at worst by 2.5. It moved those 15 cases' mean barriers by a mean of 0.16 eV (12% of their mean size). Going from the one k-point to the mesh moved 1309 barriers of voids and vacancies by a mean of 0.05 eV (5% of their mean size), and a 3×3×3 mesh then moved 16 voids' barriers by a mean of 0.02 eV (1% of their mean size). VASP's r²SCAN, on the same structures, differed from 23 barriers by a mean of 0.005 eV (0.5% of their mean size). The test of a top's order left 13 voids' barriers unchanged, 12 of them in metallic glasses. Three more, in trial cells of nitrides, gave no comparison, as the repeat found a lower start. No larger cell was tried.", "the_host": {"cells": "3 periodic cells with no surface, chosen from four or five for a low energy and no strong Bragg peak, though so small a cell can be partly ordered or demixed. Learned potentials quenched them from the melt (NEP89, under 1 GPa, at about 9 and 40 K/ps). The learned PET-MAD-S 1.6 annealed each briefly and kept whichever of 600 or more local disturbances, swaps of unlike atoms among them, lowered it, and r²SCAN relaxed it to about zero stress. Such a glass can still settle further, and a deposited film can be more porous, less pure or crystalline.", "atoms_in_a_cell": {"B": 80, "Zr": 40}, "in_r²SCAN_without_spin": {"density_g_cm3": 5.58, "one_cell's_rough_bulk_modulus_GPa": 190, "states_at_the_Fermi_level_per_eV_and_atom": 0.25, "mean_Bader_charges_e": {"B": -0.79, "Zr": 1.57}}}, "over_the_voids": {"solution_energy_eV": {"count": 6, "mean": {"PBEsol": 1.08}, "r²SCAN's_range": [0.34, 2.75], "r²SCAN's_standard_error": 0.35, "methods'_agreement_beyond_0.05_eV": {"on_each_member's_sign": {"agree": 6, "disagree": 0}, "on_each_pair's_order": {"agree": 14, "disagree": 0, "too_close_to_tell": 1}}}, "barrier_eV": {"count": 6, "mean": {"r²SCAN": 2.1, "PBEsol": 2.23, "RPBE": 2.03}, "r²SCAN's_range": [3.71], "r²SCAN's_standard_error": 0.47, "methods'_agreement_beyond_0.05_eV": {"on_each_member's_sign": {"agree": 6, "disagree": 0}, "on_each_pair's_order": {"agree": 14, "disagree": 0, "too_close_to_tell": 1}}}, "top_over_the_element_eV": {"count": 6, "mean": {"r²SCAN": 3.3, "PBEsol": 3.31, "RPBE": 3.24}, "r²SCAN's_range": [4.05], "r²SCAN's_standard_error": 0.3, "methods'_agreement_beyond_0.05_eV": {"on_each_member's_sign": {"agree": 6, "disagree": 0}, "on_each_pair's_order": {"agree": 14, "disagree": 0, "too_close_to_tell": 1}}}}, "voids": [{"cell": 1, "took_the_site_of_a_host_atom": "B", "solution_energy_eV": {"r²SCAN": 0.34, "PBEsol": 0.35, "RPBE": 0.38}, "barrier_eV": {"r²SCAN": 3.71, "PBEsol": 3.93, "RPBE": 3.56}, "top_over_the_element_eV": {"r²SCAN": 4.05, "PBEsol": 4.28, "RPBE": 3.95}, "end_over_start_eV": {"r²SCAN": 3.61, "PBEsol": 3.88, "RPBE": 3.5}, "log10_of_the_hop's_rate_per_s": {"100 °C": {"r²SCAN": -37.2, "PBEsol": -40.2, "RPBE": -35.2, "spread": 5.0}, "400 °C": {"r²SCAN": -14.6, "PBEsol": -16.3, "RPBE": -13.5, "spread": 2.8}}, "in_r²SCAN": {"start's_distance_from_the_void_Å": 1.2, "at_the_start": {"neighbours": {"B": {"count": 4, "shortest_Å": 2.34, "mean_Å": 2.5}, "Zr": {"count": 8, "shortest_Å": 2.84, "mean_Å": 3.06}}, "charge_e": 1.54, "volume_Å³": 5.7, "moment_μB": 0.0}, "host_atoms_displaced_over_1_Å_at_the_start": {"B": 2}, "rise_in_the_cell's_pressure_on_insertion_GPa": 2.58, "estimated_change_at_a_relaxed_volume_eV": {"solution_energy": -0.16, "barrier": -0.35}, "at_the_top": {"neighbours": {"B": {"count": 3, "shortest_Å": 2.15, "mean_Å": 2.36}, "Zr": {"count": 6, "shortest_Å": 2.63, "mean_Å": 2.98}}, "charge_e": 1.24, "volume_Å³": 8.2, "moment_μB": 0.0}, "moving_most_across_the_top": "the guest", "at_the_end": {"neighbours": {"B": {"count": 5, "shortest_Å": 2.21, "mean_Å": 2.29}, "Zr": {"count": 7, "shortest_Å": 2.74, "mean_Å": 3.04}}, "charge_e": 1.31, "volume_Å³": 7.4, "moment_μB": 0.0}, "jump_Å": 2.78, "neighbours_left_behind": 9, "other_atoms_that_moved_over_1_Å": ["B 2.3", "B 1.4"], "band": [[0.0, 0.0], [0.1, 0.84], [0.1, 2.0], [0.1, 2.12], [0.1, 1.82], [0.1, 1.65], [0.1, 1.61], [1.1, 2.98], [2.0, 3.8], [2.6, 3.62], [2.8, 3.66]], "band's_warnings": ["neb_end_point"], "other_bands'_tops_eV": ["5.82 (unfinished)", "6.28 (unfinished)", "6.69 (unfinished)"], "moved_with_spin": false, "rise_in_the_cell's_pressure_from_start_to_top_GPa": 2.12}}, {"cell": 1, "took_the_site_of_a_host_atom": "B", "solution_energy_eV": {"r²SCAN": 1.08, "PBEsol": 0.92, "RPBE": 1.02}, "barrier_eV": {"r²SCAN": 2.61, "PBEsol": 2.79, "RPBE": 2.57}, "top_over_the_element_eV": {"r²SCAN": 3.69, "PBEsol": 3.71, "RPBE": 3.59}, "end_over_start_eV": {"r²SCAN": 1.57, "PBEsol": 1.74, "RPBE": 1.61}, "log10_of_the_hop's_rate_per_s": {"100 °C": {"r²SCAN": -22.4, "PBEsol": -24.7, "RPBE": -21.8, "spread": 2.9}, "400 °C": {"r²SCAN": -6.4, "PBEsol": -7.7, "RPBE": -6.1, "spread": 1.6}}, "in_r²SCAN": {"start's_distance_from_the_void_Å": 1.3, "at_the_start": {"neighbours": {"B": {"count": 5, "shortest_Å": 2.33, "mean_Å": 2.45}, "Zr": {"count": 7, "shortest_Å": 2.78, "mean_Å": 3.08}}, "charge_e": 1.56, "volume_Å³": 5.6, "moment_μB": 0.0, "atoms_near": "B -1.34 0.65 -1.79; B 2.05 -0.46 1.15; B -1.42 0.77 1.86; B 2.13 1.10 0.64; B -0.92 2.22 -0.97; Zr 0.03 -1.36 2.43; B -0.73 -2.69 0.37; B 1.50 0.93 2.23; Zr 1.25 1.61 -2.02; Zr -2.63 -1.11 0.63; Zr 0.24 2.99 0.92; Zr 1.82 -2.58 -0.05; Zr -1.11 -1.87 -2.33; B -2.94 -0.29 -1.70; Zr -3.12 1.62 -0.22"}, "host_atoms_displaced_over_1_Å_at_the_start": {"B": 2}, "rise_in_the_cell's_pressure_on_insertion_GPa": 2.41, "estimated_change_at_a_relaxed_volume_eV": {"solution_energy": -0.14, "barrier": -0.1}, "at_the_top": {"neighbours": {"B": {"count": 5, "shortest_Å": 2.26, "mean_Å": 2.33}, "Zr": {"count": 5, "shortest_Å": 2.61, "mean_Å": 2.95}}, "charge_e": 1.41, "volume_Å³": 6.8, "moment_μB": 0.0, "atoms_near": "B -1.72 0.21 1.45; B -1.57 -0.89 -1.36; B -0.05 0.25 -2.30; B -2.38 0.05 -0.24; B 1.61 0.84 -1.58; Zr 1.20 2.11 0.96; Zr -1.42 -2.24 0.62; Zr 1.91 -1.94 -0.98; B -0.74 0.42 2.83; B 3.04 0.57 -0.49; Zr -0.27 2.62 -1.84; Zr -2.15 2.49 0.27; B 1.05 0.59 3.17; B 1.32 -0.29 -3.15; B -3.28 -0.44 1.07"}, "moving_most_across_the_top": "the guest", "at_the_end": {"neighbours": {"B": {"count": 5, "shortest_Å": 2.17, "mean_Å": 2.32}, "Zr": {"count": 7, "shortest_Å": 2.72, "mean_Å": 2.95}}, "charge_e": 1.41, "volume_Å³": 6.3, "moment_μB": 0.0}, "jump_Å": 3.43, "neighbours_left_behind": 9, "other_atoms_that_moved_over_1_Å": ["B 2.3", "B 2.0", "B 1.1", "B 1.0"], "band": [[0.0, 0.0], [0.1, 0.27], [0.5, 0.5], [1.1, 0.67], [1.3, 0.36], [1.5, 1.2], [2.0, 2.45], [2.8, 2.74], [3.4, 2.03], [3.5, 2.05], [3.4, 1.75]], "other_bands'_tops_eV": ["5.41", "3.81 (unfinished)", "5.84 (unfinished)", "5.94 (unfinished)", "6.61 (unfinished)"], "moved_with_spin": false, "rise_in_the_cell's_pressure_from_start_to_top_GPa": 0.77}}, {"cell": 2, "solution_energy_eV": {"r²SCAN": 0.56, "PBEsol": 0.45, "RPBE": 0.56}, "barrier_eV": {"r²SCAN": 2.39, "PBEsol": 2.49, "RPBE": 2.33}, "top_over_the_element_eV": {"r²SCAN": 2.95, "PBEsol": 2.95, "RPBE": 2.89}, "end_over_start_eV": {"r²SCAN": 1.48, "PBEsol": 1.47, "RPBE": 1.52}, "log10_of_the_hop's_rate_per_s": {"100 °C": {"r²SCAN": -19.4, "PBEsol": -20.8, "RPBE": -18.6, "spread": 2.2}, "400 °C": {"r²SCAN": -4.7, "PBEsol": -5.5, "RPBE": -4.3, "spread": 1.2}}, "in_r²SCAN": {"start's_distance_from_the_void_Å": 0.5, "at_the_start": {"neighbours": {"B": {"count": 5, "shortest_Å": 2.37, "mean_Å": 2.51}, "Zr": {"count": 6, "shortest_Å": 2.76, "mean_Å": 2.89}}, "charge_e": null, "moment_μB": 0.0}, "host_atoms_displaced_over_1_Å_at_the_start": {}, "rise_in_the_cell's_pressure_on_insertion_GPa": 1.94, "estimated_change_at_a_relaxed_volume_eV": {"solution_energy": -0.09, "barrier": -0.05}, "at_the_top": {"neighbours": {"B": {"count": 5, "shortest_Å": 2.17, "mean_Å": 2.46}, "Zr": {"count": 5, "shortest_Å": 2.56, "mean_Å": 2.83}}, "charge_e": 1.51, "volume_Å³": 5.8, "moment_μB": 0.0, "atoms_near": "B 1.23 0.77 1.61; B -0.22 -1.50 -1.91; B 0.14 0.20 -2.52; Zr -0.59 -2.48 0.26; B 0.01 1.85 1.77; Zr 0.56 2.26 -1.19; B 1.62 -0.91 1.85; B 1.86 0.18 -2.00; Zr -2.16 -0.31 -1.78; Zr -0.43 -0.31 3.02; Zr 3.09 0.15 0.24; B 1.09 -2.50 -1.51; B -2.96 -1.26 0.32; B 2.49 -1.48 -1.53"}, "moving_most_across_the_top": "the guest", "at_the_end": {"neighbours": {"B": {"count": 6, "shortest_Å": 2.23, "mean_Å": 2.38}, "Zr": {"count": 6, "shortest_Å": 2.53, "mean_Å": 2.93}}, "charge_e": 1.53, "volume_Å³": 5.2, "moment_μB": 0.0}, "jump_Å": 2.27, "neighbours_left_behind": 7, "other_atoms_that_moved_over_1_Å": ["B 2.6", "B 1.6"], "band": [[0.0, 0.0], [0.0, 0.21], [0.0, 0.41], [0.1, 0.26], [0.4, 1.11], [0.8, 2.0], [1.4, 2.34], [2.0, 2.24], [2.1, 2.16], [2.2, 1.79], [2.3, 1.57]], "other_bands'_tops_eV": ["2.64", "3.00", "2.65 (unfinished)", "3.63 (unfinished)", "3.76 (unfinished)"], "moved_with_spin": false, "rise_in_the_cell's_pressure_from_start_to_top_GPa": 0.51}}, {"cell": 2, "solution_energy_eV": {"r²SCAN": 2.75, "PBEsol": 2.56, "RPBE": 2.72}, "barrier_eV": {"r²SCAN": 0.94, "PBEsol": 1.01, "RPBE": 0.9}, "top_over_the_element_eV": {"r²SCAN": 3.69, "PBEsol": 3.57, "RPBE": 3.62}, "end_over_start_eV": {"r²SCAN": -0.41, "PBEsol": -0.36, "RPBE": -0.37}, "log10_of_the_hop's_rate_per_s": {"100 °C": {"r²SCAN": 0.2, "PBEsol": -0.7, "RPBE": 0.7, "spread": 1.4}, "400 °C": {"r²SCAN": 6.1, "PBEsol": 5.6, "RPBE": 6.4, "spread": 0.8}}, "in_r²SCAN": {"start's_distance_from_the_void_Å": 0.2, "at_the_start": {"neighbours": {"B": {"count": 5, "shortest_Å": 2.15, "mean_Å": 2.29}, "Zr": {"count": 5, "shortest_Å": 2.54, "mean_Å": 2.77}}, "charge_e": 1.5, "volume_Å³": 5.0, "moment_μB": 0.0}, "host_atoms_displaced_over_1_Å_at_the_start": {}, "rise_in_the_cell's_pressure_on_insertion_GPa": 1.88, "estimated_change_at_a_relaxed_volume_eV": {"solution_energy": -0.08, "barrier": -0.05}, "at_the_top": {"neighbours": {"B": {"count": 5, "shortest_Å": 2.16, "mean_Å": 2.25}, "Zr": {"count": 5, "shortest_Å": 2.61, "mean_Å": 2.8}}, "charge_e": 1.45, "volume_Å³": 5.4, "moment_μB": 0.0}, "moving_most_across_the_top": "B, 2.3 Å from the guest", "at_the_end": {"neighbours": {"B": {"count": 5, "shortest_Å": 2.16, "mean_Å": 2.31}, "Zr": {"count": 5, "shortest_Å": 2.62, "mean_Å": 2.77}}, "charge_e": 1.45, "volume_Å³": 5.5, "moment_μB": 0.0}, "jump_Å": 2.07, "neighbours_left_behind": 6, "other_atoms_that_moved_over_1_Å": ["B 2.3"], "band": [[0.0, 0.0], [0.4, 0.15], [0.7, 0.4], [1.1, 0.57], [1.4, 0.56], [1.7, 0.76], [1.8, 1.04], [1.9, 0.72], [2.0, -0.1], [2.1, -0.33]], "other_bands'_tops_eV": ["1.49 (unfinished)", "1.98 (unfinished)", "2.20 (unfinished)"], "moved_with_spin": false, "rise_in_the_cell's_pressure_from_start_to_top_GPa": 0.48}}, {"cell": 3, "barrier_eV": {"PBEsol": 0.71, "RPBE": 0.53}, "end_over_start_eV": {"PBEsol": 0.46, "RPBE": 0.17}, "log10_of_the_hop's_rate_per_s": {"100 °C": {"r²SCAN": 4.8, "PBEsol": 3.3, "RPBE": 5.7, "spread": 2.4}, "400 °C": {"r²SCAN": 8.6, "PBEsol": 7.8, "RPBE": 9.2, "spread": 1.4}}, "in_r²SCAN": {"start's_distance_from_the_void_Å": 0.4, "at_the_start": {"neighbours": {"B": {"count": 6, "shortest_Å": 2.21, "mean_Å": 2.37}, "Zr": {"count": 5, "shortest_Å": 2.62, "mean_Å": 2.76}}, "charge_e": 1.55, "volume_Å³": 4.8, "moment_μB": 0.0}, "host_atoms_displaced_over_1_Å_at_the_start": {"B": 1}, "rise_in_the_cell's_pressure_on_insertion_GPa": 1.89, "estimated_change_at_a_relaxed_volume_eV": {"solution_energy": -0.08, "barrier": -0.13}, "at_the_top": {"neighbours": {"B": {"count": 5, "shortest_Å": 2.14, "mean_Å": 2.39}, "Zr": {"count": 5, "shortest_Å": 2.75, "mean_Å": 3.05}}, "charge_e": 1.52, "volume_Å³": 6.0, "moment_μB": 0.0, "atoms_near": "B 2.01 0.22 0.69; B -1.52 -0.90 -1.40; B 0.89 1.14 1.78; B -0.82 1.78 1.75; B -0.53 0.36 2.57; Zr -2.68 -0.10 0.58; Zr 1.61 -2.31 0.02; Zr -0.82 2.16 -1.73; B -0.50 -2.15 -1.89; B 3.05 -0.30 -0.64; B 2.72 1.44 -0.84; Zr -1.69 -2.83 0.09; B -2.62 0.29 -2.00; B 1.60 2.34 -1.80; B -0.15 -2.84 1.97; Zr 1.65 -0.95 2.94; B 3.35 -0.88 0.90"}, "moving_most_across_the_top": "the guest", "at_the_end": {"neighbours": {"B": {"count": 4, "shortest_Å": 2.15, "mean_Å": 2.3}, "Zr": {"count": 5, "shortest_Å": 2.66, "mean_Å": 3.11}}, "charge_e": 1.56, "volume_Å³": 5.8, "moment_μB": 0.0}, "jump_Å": 1.81, "neighbours_left_behind": 5, "other_atoms_that_moved_over_1_Å": ["Zr 1.4"], "band": [[0.0, 0.0], [0.0, 0.02], [0.1, 0.18], [0.2, 0.43], [0.4, 0.6], [0.6, 0.58], [1.0, 0.6], [1.2, 0.61], [1.4, 0.5], [1.6, 0.25], [1.8, 0.16]], "other_bands'_tops_eV": ["2.84", "1.44 (to no well)", "1.75 (unfinished)", "2.21 (unfinished)"], "moved_with_spin": false, "rise_in_the_cell's_pressure_from_start_to_top_GPa": 1.22}}, {"cell": 3, "solution_energy_eV": {"r²SCAN": 1.11, "PBEsol": 0.89, "RPBE": 1.11}, "barrier_eV": {"r²SCAN": 2.33, "PBEsol": 2.46, "RPBE": 2.28}, "top_over_the_element_eV": {"r²SCAN": 3.44, "PBEsol": 3.34, "RPBE": 3.39}, "end_over_start_eV": {"r²SCAN": 2.18, "PBEsol": 2.33, "RPBE": 2.18}, "log10_of_the_hop's_rate_per_s": {"100 °C": {"r²SCAN": -18.6, "PBEsol": -20.3, "RPBE": -17.9, "spread": 2.4}, "400 °C": {"r²SCAN": -4.3, "PBEsol": -5.2, "RPBE": -3.9, "spread": 1.3}}, "host_settled_by_eV": {"r²SCAN": 0.2}, "in_r²SCAN": {"start's_distance_from_the_void_Å": 0.7, "at_the_start": {"neighbours": {"B": {"count": 6, "shortest_Å": 2.19, "mean_Å": 2.36}, "Zr": {"count": 7, "shortest_Å": 2.77, "mean_Å": 3.09}}, "charge_e": 1.56, "volume_Å³": 5.1, "moment_μB": 0.0, "atoms_near": "B 0.93 1.15 1.62; B -1.36 0.29 -1.80; B -1.93 -1.08 -0.63; B 2.10 0.87 0.47; B -1.24 1.89 -1.04; B 0.17 -2.53 -0.36; Zr 1.22 -1.11 -2.22; Zr -2.56 0.87 0.76; Zr 1.66 -1.51 1.75; B 2.27 1.33 -1.14; Zr 0.60 3.04 0.00; Zr -1.53 -2.25 1.56; B -0.03 2.34 2.22; B -1.59 -2.70 -0.94; B -3.14 -0.16 -1.24; Zr -0.42 0.32 3.41; Zr 0.30 2.11 -2.84"}, "host_atoms_displaced_over_1_Å_at_the_start": {}, "rise_in_the_cell's_pressure_on_insertion_GPa": 1.64, "estimated_change_at_a_relaxed_volume_eV": {"solution_energy": -0.13, "barrier": -0.12}, "at_the_top": {"neighbours": {"B": {"count": 7, "shortest_Å": 2.13, "mean_Å": 2.37}, "Zr": {"count": 6, "shortest_Å": 2.57, "mean_Å": 2.93}}, "charge_e": 1.56, "volume_Å³": 4.9, "moment_μB": 0.0}, "moving_most_across_the_top": "Zr, 2.6 Å from the guest", "at_the_end": {"neighbours": {"B": {"count": 7, "shortest_Å": 2.04, "mean_Å": 2.35}, "Zr": {"count": 6, "shortest_Å": 2.45, "mean_Å": 2.86}}, "charge_e": 1.56, "volume_Å³": 4.6, "moment_μB": 0.0}, "jump_Å": 3.29, "neighbours_left_behind": 8, "other_atoms_that_moved_over_1_Å": [], "band": [[0.0, 0.0], [0.1, 0.11], [0.4, 0.45], [0.7, 1.14], [0.9, 1.28], [1.3, 1.3], [2.0, 1.35], [2.4, 1.53], [2.8, 1.88], [3.0, 2.18], [3.3, 2.07]], "other_bands'_tops_eV": ["2.18", "2.18", "2.63 (unfinished)", "2.77 (unfinished)", "3.26 (unfinished)", "2.60 (unfinished)"], "moved_with_spin": false, "rise_in_the_cell's_pressure_from_start_to_top_GPa": 0.87}}], "run_times": ["a search for paths on the learned potential PET-MAD-S 1.6 (121 atoms): 3,338 s on 16 vCPUs (Intel Xeon).", "r²SCAN relaxations and elastic bands in our DFT code, for a guest in a void, 15 runs (121 atoms): 20 to 64 s each on one H100.", "searches for saddles and their ends with a learned potential, and not DFT, 6 runs (121 atoms): 50 to 138 s each on one shared H100.", "searches for lower electronic states, and single points in r²SCAN, PBEsol and RPBE, in our DFT code, 9 runs (120 to 121 atoms): 22 to 58 s each on one H100.", "a search for paths on the learned potential PET-MAD-S 1.6 (121 atoms): 1,530 s on 4 vCPUs (AMD EPYC).", "r²SCAN relaxation of an element's crystal in our DFT code (2 atoms): 7 s on 8 vCPUs (AMD EPYC).", "PBEsol relaxation of an element's crystal in our DFT code (2 atoms): 6 s on 8 vCPUs (AMD EPYC).", "RPBE relaxation of an element's crystal in our DFT code (2 atoms): 7 s on 8 vCPUs (AMD EPYC).", "searches for lower electronic states, and single points in r²SCAN, PBEsol and RPBE, in our DFT code (120 atoms): 20 s on one H200."]}